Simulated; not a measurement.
{"formula": "Pr2Ir3Ge5", "space_group": "Ibam", "property": "Bader charges", "method": {"name": "r²SCAN, with Bader's analysis of the density", "program": "our DFT code", "known_error": "In our tests on ten compounds of lanthanides with 4f in the core, our DFT code's charge on the lanthanide was 0.03 to 0.08 e higher than VASP's, and no other element's differed by more."}, "notes": ["Sites are numbered by element in the order of the structure's list, and are given only where an element's atoms differ by 0.05 e or more.", "A Bader charge is not an oxidation state: in a salt it's usually smaller, and in an alloy it also counts how the atoms share the space.", "Our own script averages the atoms' charges, and gives any maximum of the density on a bond between two like atoms of a non-metal or metalloid to those atoms.", "Electrons between the atoms, as in an electride, count as an atom's unless the density has a maximum there.", "The values leave out spin–orbit coupling.", "The remaining notes are on the crystal's structure and ground state.", "Pr is calculated as trivalent, with its 4f electrons held in the core, so their moment and levels are left out. Its PAW file is pslibrary's, regenerated with an added f projector that was set by agreement with VASP.", "The ground state's values with spin–orbit coupling are our DFT code's without it, plus the changes that VASP finds in r²SCAN, since our DFT code can't add it with our PAW files that hold 4f electrons in the core."], "structure": {"cell": {"a": 10.222, "b": 11.949, "c": 6.114}, "sites": [["Pr", "8j", 0.2296, 0.3682, 0], ["Ir", "4a", 0, 0, 0.25], ["Ir", "8j", 0.1102, 0.6405, 0], ["Ge", "4b", 0.5, 0, 0.25], ["Ge", "8g", 0, 0.2267, 0.25], ["Ge", "8j", 0.158, 0.1011, 0]], "relaxed_in": "r²SCAN", "starting_structure": "a calculated one from the Materials Project"}, "values": {"mean_charges_e": {"Pr": 1.62, "Ir": -1.15, "Ge": 0.04}, "charges_of_unlike_sites_e": {"Ir1": -0.92, "Ir2": -1.26, "Ge1": 0.15, "Ge2": 0.05, "Ge3": -0.02}, "mean_basin_volumes_Å3": {"Pr": 19.4, "Ir": 22.2, "Ge": 16.3}}, "ground_state": {"method": "r²SCAN", "program": "our DFT code", "energy_above_hull_meV_per_atom": 0, "magnetic_order_without_4f_moments": "none"}, "run_times": {"this_property": ["Our DFT code, r²SCAN single point with Bader charges (20 atoms, 288 k-points): 31 s on 16 vCPUs (AMD EPYC)."]}}